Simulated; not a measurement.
{"what": "The passage of one Pb atom through monolayer h-BN with a six-atom hole (one ring).", "series": ["Metals through monolayer h-BN with a six-atom hole (one ring) (the metal changes)", "Pb through openings in monolayer h-BN (the opening changes)", "Pb through sheets with a six-atom hole (one ring) (the sheet changes)"], "method": "Plane-wave PAW DFT in our DFT code, with a smooth cutoff about 510 eV, Gaussian smearing of 0.01 eV, a dipole correction and a search for lower electronic states at each minimum and top. Structures, and every value that names no other method, are from r²SCAN+rVV10 on Γ alone, at its own lattice constant. The values of HSE06+rVV10, rev-vdW-DF2, RPBE are single points at those structures, and not their own minima or saddles. HSE06's rVV10 has our DFT code's own fitted damping. RPBE has no dispersion. The periodic cell is neutral, with one guest, and the sheet free-standing, with no substrate, metal film or field. Energies are static, with no zero-point or thermal terms, and with collinear spin and no spin–orbit coupling.", "search": "The learned potential PET-MAD-S 1.6 proposed the structures: it dropped the atom on up to ten spots of each face (or of one, where they're alike) and put it at 16 random places in the sheet, all within 3.5 Å of the defect's middle. The minima and tops given here were then relaxed in r²SCAN+rVV10, with every atom free and the cell fixed, the tops by a climbing elastic band. The atom was also dropped into the widest channel in r²SCAN+rVV10 itself. The path is the lowest over all those hops, which may be joined through copies by symmetry. Hops that looked far lower than the highest weren't climbed. No path was tried on which the atom stays behind in place of one of the sheet's, so a lower route may exist.", "lab_check": "The barriers are unchecked, as we found no measured one for a metal's passage through a known opening. Against related measurements, mostly on supported sheets or bulk crystals, r²SCAN+rVV10 missed two of our marks. Taking a top under the free atom's energy plus 0.3 eV as passable, it gave 4 of 5 reported outcomes (3 of them inferred with DFT's help), but not the only one that was blocked, Au at bilayer silica. For K on graphene it gave a binding 46% (0.46 eV) stronger, and a height just over 7% lower, than those on graphite, against marks of 25% and 7%. It met our marks on 6 bond lengths in graphene's holes (1.2% off on average; 4 are EXAFS fits of N-doped carbon powders) and on adatoms' sites and magnetism (5 of 6 right, but not Co's site).", "known_errors": "The search can miss a lower path or minimum. A second one, with other random starts and twice the effort, moved 5 of 58 random cases' barriers by over 0.1 eV: one down by 0.4 eV (53%), and four up by 8 to 14%. Another learned potential led DFT to a barrier over 0.1 eV lower in 2 of 27 (by 4 to 5%), and to such a deeper minimum in 1 of 28 (by 7% of its binding). Cells about twice as large moved 10 barriers by 0.05 eV on average (1.5% of their mean, but 45% of the smallest), and their binding energies by up to 7%, though the cases that depend most on the k-mesh weren't among them. In 4 cases VASP, on the same structures, differed by up to 0.02 eV in the barrier (at most 8%) and up to 0.13 eV in the binding energy (29% of that one).", "definitions": "A minimum counts if the guest has pulled none of the sheet's atoms from its place and lies within 4.3 Å of the defect's axis, or else only where no other was found. A landing is the lowest such one that an atom dropped from that side relaxed into, which can lie within the sheet, or at which the proposed paths stopped at over 0.5 Å from the middle on that side, if the way from there has the same top. A barrier is the path's top over that landing, so it leaves out the energy to get away again afterwards. The binding energy is the free atom's and the empty sheet's, less that of the deepest minimum that counts, which needn't lie on the path. A height is over the sheet's middle plane, as that lies about the atom. The solid metal is fcc Pb.", "empty_sheet": {"cell": "B33N33", "unstrained_lattice_constant_A": 2.499, "faces_are_alike": true, "widest_straight_channel_radius_to_the_nuclei_A": 2.84, "buckling_A": 0.01, "cell_moment_muB": {"r²SCAN+rVV10": 0.0, "HSE06+rVV10": 0.0, "rev-vdW-DF2": 0.0, "RPBE": 0.0}, "highest_filled_and_lowest_empty_level_from_the_upper_vacuum_eV": {"r²SCAN+rVV10": [-5.41, -2.42], "HSE06+rVV10": [-6.14, -2.23]}, "about": "This is the lowest form that was found from starts near the plain cut. One whose atoms have hopped to other sites could be lower.", "largest_move_as_the_opening_relaxed_A": 0.33}, "free_atom_moment_muB": {"r²SCAN+rVV10": 2.0, "HSE06+rVV10": 2.0, "rev-vdW-DF2": 2.0, "RPBE": 2.0}, "outcome": "A negative barrier means that those single points put the top's structure under the landing's, so that they show no barrier at that structure. In r²SCAN+rVV10 the opening holds the atom 4.6 eV more tightly than the perfect sheet does, so getting away costs more than passing.", "energies": {"barrier_from_above_eV": {"r²SCAN+rVV10": 0.03, "HSE06+rVV10": -0.01, "rev-vdW-DF2": 0.06, "RPBE": 0.09}, "binding_energy_eV": {"r²SCAN+rVV10": 5.11, "HSE06+rVV10": 5.18, "rev-vdW-DF2": 5.19, "RPBE": 4.52}, "top_over_the_free_atom_eV": {"r²SCAN+rVV10": -5.08, "HSE06+rVV10": -5.18, "rev-vdW-DF2": -5.13, "RPBE": -4.43}, "deepest_minimum_over_the_solid_metal_eV": {"r²SCAN+rVV10": -2.01}, "top_over_the_solid_metal_eV": {"r²SCAN+rVV10": -1.98}, "deepest_minimum_over_an_adatom_on_the_perfect_sheet_eV": {"r²SCAN+rVV10": -4.58, "HSE06+rVV10": -4.67, "rev-vdW-DF2": -4.71, "RPBE": -4.51}, "top_over_an_adatom_on_the_perfect_sheet_eV": {"r²SCAN+rVV10": -4.55, "HSE06+rVV10": -4.68, "rev-vdW-DF2": -4.64, "RPBE": -4.41}}, "agreement": {"barrier_from_above": "The 4 functionals span 0.10 eV, and differ in sign.", "binding_energy": "The 4 functionals span 0.67 eV (13% of r²SCAN+rVV10's value), and agree on the sign.", "top_over_the_free_atom": "The 4 functionals span 0.75 eV (15% of r²SCAN+rVV10's value), and agree on the sign."}, "landing_from_above": {"height_A": 0.35, "nearest_neighbours_A": {"N": [2.19]}, "guest_hirshfeld_moment_muB": 0.0, "guest_bader_charge_e": 0.82, "largest_move_of_a_sheet_atom_A": 0.33, "cell_moment_muB": {"r²SCAN+rVV10": 0.0, "HSE06+rVV10": 0.0, "rev-vdW-DF2": 0.0, "RPBE": 0.0}, "highest_filled_and_lowest_empty_level_from_the_upper_vacuum_eV": {"r²SCAN+rVV10": [-5.02, -3.33], "HSE06+rVV10": [-5.58, -3.18]}}, "top_of_the_path": {"height_A": -0.0, "nearest_neighbours_A": {"N": [2.18]}, "guest_hirshfeld_moment_muB": 0.0, "guest_bader_charge_e": 0.85, "largest_move_of_a_sheet_atom_A": 0.28, "cell_moment_muB": {"r²SCAN+rVV10": 0.0, "HSE06+rVV10": 0.0, "rev-vdW-DF2": 0.0, "RPBE": 0.0}, "highest_filled_and_lowest_empty_level_from_the_upper_vacuum_eV": {"r²SCAN+rVV10": [-5.02, -3.47], "HSE06+rVV10": [-5.61, -3.31]}, "energy_of_bending_the_sheet_alone_eV": 1.1}, "path": {"about": "From above to below, in r²SCAN+rVV10. Energies count from the landing from above, and the images' include the smearing's entropy.", "steps": [{"minimum_eV": 0.0, "height_A": 0.35, "nearest_neighbours_A": {"N": [2.19]}}, {"hop": "climbed", "top_eV": 0.03, "images_height_A": [0.35, 0.29, -0.0, -0.27, -0.35], "images_eV": [0.0, 0.01, 0.03, 0.01, 0.0], "images_cell_moment_muB": [0, 0, 0, 0, 0]}, {"minimum_eV": 0.0, "height_A": -0.35, "nearest_neighbours_A": {"N": [2.19]}}], "crosses_this_far_from_the_axis_A": 0.8}, "structures": {"about": "Cartesian positions in Å, from r²SCAN+rVV10, of the guest and of 24 of the sheet's atoms about its way.", "cell": [[14.996, 0.0, 0.0], [-7.498, 12.987, 0.0], [0.0, 0.0, 14.0]], "empty": ["B -1.15 3.59 0.00", "N 0.00 2.84 0.00", "B 2.54 -2.80 0.00", "N 3.76 -3.61 0.00", "N 2.46 -1.42 0.00", "B 2.79 1.61 0.00", "N 3.77 0.70 0.00", "B 1.15 3.59 0.00", "N 2.49 2.91 0.01", "B 3.69 -0.80 0.00", "N 5.00 -1.45 0.00", "B 5.03 1.44 0.00", "B 3.77 3.64 0.01", "N -3.77 0.70 0.00", "B -1.27 -5.08 0.00", "B -2.54 -2.80 0.00", "N -1.28 -3.61 0.00", "B -3.69 -0.80 0.00", "N -2.46 -1.42 0.00", "B -2.79 1.61 0.00", "N -2.49 2.91 -0.01", "B 1.27 -5.08 0.00", "B 0.00 -3.22 0.00", "N 1.28 -3.61 0.00"], "landing_from_above": ["Pb 0.71 -0.41 0.37", "B -1.17 3.59 -0.08", "N -0.02 2.83 -0.05", "B 2.54 -2.88 -0.08", "N 3.77 -3.62 -0.09", "N 2.55 -1.47 -0.16", "B 2.56 1.44 0.17", "N 3.75 0.70 0.05", "B 1.17 3.55 0.06", "N 2.47 2.84 0.15", "B 3.76 -0.76 -0.08", "N 5.03 -1.46 -0.09", "B 5.00 1.44 0.04", "B 3.73 3.59 0.13", "N -3.78 0.71 -0.12", "B -1.25 -5.03 0.13", "B -2.49 -2.78 0.07", "N -1.22 -3.56 0.16", "B -3.70 -0.79 -0.07", "N -2.46 -1.39 -0.03", "B -2.82 1.63 -0.14", "N -2.50 2.92 -0.14", "B 1.26 -5.05 0.04", "B 0.03 -2.94 0.17", "N 1.27 -3.60 0.05"], "top_of_the_path": ["Pb 0.68 -0.39 -0.01", "B -1.17 3.60 0.00", "N -0.03 2.83 0.00", "B 2.55 -2.89 -0.01", "N 3.78 -3.63 -0.01", "N 2.56 -1.48 -0.01", "B 2.56 1.44 0.00", "N 3.76 0.70 -0.01", "B 1.16 3.55 0.00", "N 2.47 2.84 0.00", "B 3.77 -0.76 -0.01", "N 5.03 -1.46 -0.01", "B 5.00 1.44 0.00", "B 3.73 3.59 0.00", "N -3.79 0.71 0.02", "B -1.25 -5.03 0.00", "B -2.49 -2.78 0.01", "N -1.22 -3.56 0.00", "B -3.70 -0.78 0.02", "N -2.47 -1.39 0.02", "B -2.82 1.63 0.01", "N -2.51 2.92 0.00", "B 1.26 -5.05 -0.01", "B 0.03 -2.94 -0.01", "N 1.27 -3.60 -0.01"]}, "run_times": ["relaxation with r²SCAN+rVV10 in our DFT code (2 atoms): 4 s on 8 vCPUs (AMD EPYC).", "starting structures, relaxed by the learned potential PET-MAD-S 1.6 (66 atoms): 75 s on 4 vCPUs (AMD EPYC).", "r²SCAN+rVV10 relaxations in our DFT code, with searches for lower electronic states, 22 runs (66 to 67 atoms): 25 to 243 s each on 16 vCPUs (AMD EPYC, Intel Xeon).", "a search for resting places and paths, by the learned potential PET-MAD-S 1.6 (67 atoms): 150 s on 8 vCPUs (AMD EPYC).", "r²SCAN+rVV10 climbing elastic band in our DFT code, with a search for lower electronic states at its top (67 atoms): 291 s on 16 vCPUs (Intel Xeon).", "single points in our DFT code, with searches for lower electronic states, by r²SCAN+rVV10, rev-vdW-DF2, RPBE, 4 runs (1 to 67 atoms): 45 to 259 s each on 16 vCPUs (AMD EPYC, Intel Xeon).", "HSE06+rVV10 single point in our DFT code, started from r²SCAN+rVV10's, with searches for lower electronic states, 2 runs (67 atoms): 19 to 23 s each on one H100.", "single points in our DFT code, with searches for lower electronic states, by r²SCAN+rVV10 (66 atoms): 175 s on 16 vCPUs (Intel Xeon).", "HSE06+rVV10 single point in our DFT code, started from r²SCAN+rVV10's, with searches for lower electronic states, 2 runs (1 to 66 atoms): 21 to 31 s each on one H200.", "r²SCAN+rVV10 relaxation of the solid metal in our DFT code (1 atoms): 18 s on 8 vCPUs (AMD EPYC)."]}